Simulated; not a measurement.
{"property": "capture of carriers at a defect's level", "host": "β-Si₃N₄", "formula": "Si3N4", "space_group": "P6_3/m", "defect": "As on a site of Si", "symbol": "As_Si", "level": "(-4/-5)", "series": ["Capture at the levels of As_Si in β-Si₃N₄", "Capture at the (-4/-5) level of As_Si in β-Si₃N₄, alone and with a neighbouring defect", "Capture at the (-4/-5) level of defects on a site of Si in β-Si₃N₄", "Capture at the (-4/-5) level of As on a cation's site, in several hosts"], "method": "Every value is calculated by DFT, and not measured, in our plane-wave PAW DFT code. Each is under its method's name: the screened hybrid HSE06; DD-r²SCAN, which is r²SCAN with a share of 1/ε∞ = 0.248 of unscreened exact exchange; the middle-range hybrid HISS; or plain r²SCAN, whose gap is too narrow. The cell has 168 sites, on r²SCAN's lattice, with one mean-value k-point and smooth cutoffs centred on 480 eV (HSE06 and HISS) and 510 eV (DD-r²SCAN and r²SCAN). Each charge's start came from a search of many sites, shapes and spins in r²SCAN and HSE06. HSE06 relaxed those starts. To find two states that a downhill path joins, one charge's structure is then given the other charge and relaxed. Each method relaxed both states at those spins, and followed each along the line through the minima, with closed shells kept unpolarised. Lower electronic states were searched for at both minima's structures, and not at the other points. The points take a looser SCF tolerance than the default, which moved a test's energy by under 0.2 meV. Where the carrier leaves its orbital on the defect, the difference of the two curves is extended as a straight line. Levels have Kumagai and Oba's correction (Phys. Rev. B 89, 195205), and count from that method's own band edges. The ions beyond the cell are added, as a second vibration that a point charge displaces, to the relaxation energies, Huang–Rhys factors, light, barriers and cross-sections. Cross-sections follow Alkauskas, Yan and Van de Walle (Phys. Rev. B 90, 075202), on each method's anharmonic curves. All take HSE06's electron–phonon coupling with the bands within 26 meV of the edge, uncorrected for the cell's charge, and a point charge's Sommerfeld factor at HSE06's harmonic mean mass. That analysis is by our own code. There is no spin–orbit coupling, dispersion term, vibrational entropy or narrowing of the gap by vibrations.", "lab_check": {"result": "This kind missed most of the marks that were set before it was compared with measurements. Only its levels passed. The figures are HSE06's, mostly for Si, Ge and GaN, and no gate oxide or silicon nitride was checked.", "levels": "Passed in HSE06 and DD-r²SCAN, and missed in the other two. 55 of 57 were found, and missed by 0.13 eV on average (10% of the gap), and by up to 0.67. DD-r²SCAN's missed by 0.13, HISS's by 0.18 and r²SCAN's by 0.28. Differences within a host missed by 0.14 eV, which is 90% of their mean size, though those over 0.2 eV had the right sign in 93% of pairs. The only three in oxides (Ga₂O₃ and ZnO) were all about 0.4 eV too shallow (34 to 71% of their depth). HSE06's gaps of GaN and AlN are 8% too narrow, and the other hybrids' 5 to 16% too wide. Oxides' gaps may be further off.", "relaxation_energies": "Missed. 20 were too large by 0.17 eV on average (53% of the measured mean), as an offset and not a factor, and the other hybrids' were larger still. In GaN about 0.07 eV of that comes from how the measured ones are defined. Changes within a host were good to 28%, and those over 0.1 eV had the right sign in 96% of pairs. Ten phonon energies were 37% too low, largely as they leave out the ions beyond the cell.", "light": "Missed. All 16 energies were too low, by 0.45 eV on average (17%; DD-r²SCAN's missed by 12% and HISS's by 11%) and by up to 1.3 in ZnO, though changes over 0.2 eV within a host all had the right sign. Ten widths in GaN were within 11% on average, but their order was unreliable.", "cross_sections": "Missed badly. 30 of 44 got a value. The 16 that release under three times their relaxation energy were off by a median factor of 10, and by up to 10⁵. The other 14 were off by a median factor of about 6,000, and by up to 10¹⁰ or more, nearly all too low, as were all 7 at attractive centres.", "barriers": "Missed. The cross-sections' own had a value for only 11, which missed by 0.02 eV on average, or as much as their size. Of the 16 classical barriers on the curves, 8 were under 0.1 eV, and the rest were 0.12 to 2.3 eV. So a high barrier or a small cross-section here doesn't show that the real capture is slow."}, "known_error": "A random sample, of 69 levels of 25 defects, was repeated in HSE06 in a cell about twice as large, at one k-point. In gaps over 2 eV the levels moved by 0.3% of the gap on average, the relaxation energies by 1.5% of their mean and the barriers by 5% of theirs. In narrower gaps those were 1.3%, 7% and 27%, the last mostly in a few cases. Cross-sections typically moved under twofold, but at worst by over 10⁵ (in Ge). By the later, fuller set of those repeats, about one in nine distances between the minima, and one in seven Huang–Rhys factors, moved by 10% or more. Searching 26 crossings in all coordinates changed their barriers by about 20% of their mean, and lowered 5 by over 0.1 eV. In a small cell, VASP's HSE06 repeated 172 sums of the two relaxation energies to 0.3% of their mean in the wider gaps, and to 0.5% in the narrower. In one more it ended in another electronic state, and was 55% higher. A barrier that rests on an extended curve is rough. Searching 47 defects again, with three times the random moves, found a state that was over 0.1 eV lower at 5 of their 154 stable charges (3%), all in oxides.", "definitions": "Q is the mass-weighted distance along the straight line from the higher charge's minimum (x = 0) to the lower's (x = 1). A charge's relaxation energy is its energy at the other's structure above its own minimum. Its phonon energy is from the cell's curvature along Q about that minimum, and its Huang–Rhys factor counts the phonons in its relaxation. A barrier on the curves is the least classical energy at which the two states meet, with the carrier at its band's edge. Tunnelling or a crossing off the line can make a real activation energy far lower, and a repulsive centre's field adds to it. Marcus's is (released − λ)²/4λ, for the mean relaxation energy λ, where the two are within twofold. A capture is inverted if it releases more than the final charge's relaxation energy. Light's energies are vertical ones, between the level and that band's edge. They're given where they lie in the gap and both charges keep the carrier on the defect, and don't show that it glows. A width is at half height, for a Gaussian. It takes one vibration along the line for all those in the cell, and so is narrower than they would give wherever soft and stiff ones both take part. A cross-section is for direct capture by many phonons alone, into one final structure, and is the coefficient over √(3kT/m), with the density-of-states mass. It leaves out capture through excited or hydrogen-like states, other vibrations, Auger capture and light, so a real one can be far larger. The carrier is taken to be in its band, though many oxides trap holes by themselves. A host's atom between the sites, with an empty site beside it, has sometimes just swung aside by about 1 Å, with its bonds whole. A small v is a vacancy.", "notes_with_values_in_HSE06_unless_they_name_another_method": ["Some of these results are doubtful; see the notes after them."], "band_gap_eV": {"HSE06": 5.77, "DD-r²SCAN": 6.95, "HISS": 6.62, "r²SCAN": 4.99}, "level_above_valence_band_eV": {"HSE06": 5.37, "DD-r²SCAN": 6.06, "HISS": 6.02, "r²SCAN": 4.8}, "distance_between_the_minima_u½Å": {"HSE06": 2.65, "DD-r²SCAN": 2.55, "HISS": 2.69, "r²SCAN": 2.46}, "longest_move_of_an_atom_Å": {"HSE06": 0.23, "DD-r²SCAN": 0.22, "HISS": 0.23, "r²SCAN": 0.21}, "part_of_each_relaxation_energy_from_ions_beyond_the_cell_eV": 0.21, "states": [{"charge": -4, "net_spin_μB": 1, "structure_in_HSE06": "One As lies between the sites, with 1 N at 1.95 Å. A 4-fold site of Si is empty, 2.18 Å from the As.", "relaxation_energy_eV": {"HSE06": 0.86, "DD-r²SCAN": 0.9, "HISS": 0.9, "r²SCAN": 0.86}, "phonon_energy_meV": {"HSE06": 30, "DD-r²SCAN": 33, "HISS": 31, "r²SCAN": 32}, "Huang_Rhys_factor": {"HSE06": 23.0, "DD-r²SCAN": 23.0, "HISS": 23.0, "r²SCAN": 22.0}}, {"charge": -5, "net_spin_μB": 0, "structure_in_HSE06": "One As lies between the sites, with 1 N at 2.00 Å and 1 Si at 2.33 Å. A 4-fold site of Si is empty, 2.40 Å from the As.", "relaxation_energy_eV": {"HSE06": 1.33, "DD-r²SCAN": 1.39, "HISS": 1.47, "r²SCAN": 1.24}, "phonon_energy_meV": {"HSE06": 45, "DD-r²SCAN": 47, "HISS": 47, "r²SCAN": 46}, "Huang_Rhys_factor": {"HSE06": 27.0, "DD-r²SCAN": 27.0, "HISS": 28.0, "r²SCAN": 24.0}}], "electron_capture": {"reaction": "As_Si(-4) + e⁻ → As_Si(-5)", "centre": "repulsive", "energy_released_eV": {"HSE06": 0.39, "DD-r²SCAN": 0.89, "HISS": 0.6, "r²SCAN": 0.19}, "barrier_on_the_curves_eV": {"DD-r²SCAN": 0.05}, "Marcus's_barrier_eV": {"HSE06": 0.11, "DD-r²SCAN": 0.01, "HISS": 0.07, "r²SCAN": 0.18}, "absorbed_light_that_frees_the_carrier_eV": {"HSE06": 1.26, "DD-r²SCAN": 1.79, "HISS": 1.5, "r²SCAN": 1.05}, "doubts_on_the_cross_section": "A point charge overstates the repulsion of so heavy or weakly screened a carrier.", "direct_multiphonon_cross_section_at_300_K_cm²": {"HSE06": "under 1e-24", "DD-r²SCAN": "under 1e-24", "HISS": "under 1e-24", "r²SCAN": "under 1e-24"}, "in_HSE06": {"coupling_eV_per_u½Å": 0.022, "coupling_taken_at": "As_Si(-4)", "Sommerfeld_factor_at_300_K": 1.8e-09}}, "hole_capture": {"reaction": "As_Si(-5) + h⁺ → As_Si(-4)", "centre": "attractive", "energy_released_eV": {"HSE06": 5.37, "DD-r²SCAN": 6.06, "HISS": 6.02, "r²SCAN": 4.8}, "barrier_rests_on_an_extended_curve_in": "HSE06, DD-r²SCAN, HISS and r²SCAN", "barrier_on_the_curves_eV": {"HSE06": "over 2.5", "DD-r²SCAN": "over 2.5", "HISS": "over 2.5", "r²SCAN": "over 2.5"}, "Marcus's_barrier_eV": {"HSE06": "over 2.5", "DD-r²SCAN": "over 2.5", "HISS": "over 2.5", "r²SCAN": "over 2.5"}, "emitted_light_eV": {"HSE06": 4.51, "DD-r²SCAN": 5.16, "HISS": 5.13, "r²SCAN": 3.94}, "doubts_on_the_cross_section": "In HSE06 the capture releases over three times its relaxation energy, where one vibration gives far too little, and other routes usually take over. An attractive centre often captures much faster through its hydrogen-like states.", "direct_multiphonon_cross_section_at_300_K_cm²": {"HSE06": "under 1e-24", "DD-r²SCAN": "under 1e-24", "HISS": "under 1e-24", "r²SCAN": "under 1e-24"}, "in_HSE06": {"coupling_eV_per_u½Å": 0.029, "coupling_taken_at": "As_Si(-4)", "Sommerfeld_factor_at_300_K": 100.0}}, "agreement_between_methods": {"the_level_lies": {"in the gap's upper half": "HSE06, DD-r²SCAN, HISS and r²SCAN"}, "the_lower_barrier_on_the_curves_is": {"the electron's": "HSE06, DD-r²SCAN, HISS and r²SCAN"}, "the_electron's_capture_is": {"not inverted": "HSE06, DD-r²SCAN, HISS and r²SCAN"}, "the_hole's_capture_is": {"inverted": "HSE06, DD-r²SCAN, HISS and r²SCAN"}, "range_of_λ_among_the_hybrids_as_percent_of_its_mean": 7}, "atoms_in_HSE06": {"orbital_that_takes_the_carrier": "By Löwdin's projections at x = 0.5 and one k-point, which can make like atoms differ, it has 52% on As1 (mostly p), 12% on Si1 (mostly p) and 5% on N5 (mostly p), and 3% on the half of the atoms that is furthest from the defect.", "bonds_and_near_distances_that_change_most_Å_from_-4_to_-5": ["Si1–As1 2.762 → 2.330", "Si1–N8 1.767 → 1.903", "Si1–N7 1.758 → 1.825", "N6–Si1 1.757 → 1.825", "N5–Si1 1.770 → 1.827", "N2–As1 1.948 → 1.996"], "columns": "atom | place at x = 0, in Å from the defect's middle | move to x = 1, in Å | moments at x = 0 and 1, in μB | Bader charges likewise", "nearest_atoms": ["As1 | -1.02 0.38 0.00 | -0.23 -0.01 0.00 | 0.49 0.00 | -0.04 -0.59", "N1 | 2.51 -1.51 -0.01 | 0.01 0.00 0.00 | 0.00 0.00 | -2.30 -2.30", "N2 | -0.51 -1.50 0.00 | -0.02 0.01 0.00 | 0.04 0.00 | -2.18 -2.17", "N3 | 1.30 0.73 1.64 | -0.01 0.00 0.00 | 0.04 0.00 | -2.28 -2.30", "N4 | 1.31 0.73 -1.65 | -0.01 0.00 0.00 | 0.03 0.00 | -2.29 -2.30", "Si1 | -3.55 -0.75 0.00 | 0.20 0.09 0.00 | 0.09 0.00 | 3.10 2.92", "N5 | -3.91 0.98 0.00 | -0.12 0.05 0.00 | 0.05 0.00 | -2.40 -2.39", "N6 | -2.88 -1.36 -1.51 | -0.03 -0.12 -0.06 | 0.04 0.00 | -2.41 -2.39", "N7 | -2.88 -1.36 1.51 | -0.03 -0.12 0.06 | 0.04 0.00 | -2.41 -2.39", "N8 | -5.18 -1.42 0.00 | 0.07 0.03 0.00 | 0.00 0.00 | -2.39 -2.36"]}, "curves_in_HSE06": {"columns": "x | Q in u½Å | the cell's energy in eV above its own minimum, of As_Si(-4) | of As_Si(-5). Brackets mark a point that the curve leaves out, as one charge's electrons are changing their state there or before it, and a dash one that wasn't obtained.", "points": ["-1.67 | -4.43 | 2.630 | (5.067)", "-1.29 | -3.41 | 1.442 | (3.804)", "-0.89 | -2.35 | 0.630 | (2.815)", "-0.41 | -1.09 | 0.129 | 1.878", "0.00 | 0.00 | 0.000 | 1.126", "0.25 | 0.66 | 0.050 | 0.706", "0.50 | 1.33 | 0.212 | 0.348", "0.75 | 1.99 | (0.468) | 0.096", "1.00 | 2.65 | (0.657) | 0.000", "1.31 | 3.47 | (1.219) | 0.183", "1.55 | 4.10 | (1.987) | 0.633", "1.79 | 4.74 | (3.129) | 1.438", "2.02 | 5.34 | (4.680) | 2.647"]}, "host_crystal": {"primitive_cell_Å": ["0.0000 0.0000 -2.9061", "3.8027 -6.5865 0.0000", "-7.6055 0.0000 0.0000"], "supercell_matrix": [[0, 2, 1], [0, 1, -1], [-4, -1, 0]], "nearest_image_Å": 13.2, "means_over_directions_in_r²SCAN": {"optical_permittivity": 4.02, "static_permittivity": 7.75, "mean_longitudinal_optical_phonon_meV": 130}, "masses_of_one_band_and_valley_in_HSE06": {"electron": {"density_of_states": 0.71, "harmonic_mean": 0.47}, "hole": {"density_of_states": 1.0, "harmonic_mean": 0.96}}}, "notes_on_the_results": {"notes_with_values_in_HSE06_unless_they_name_another_method": ["In As_Si(-4), As has left its site.", "As_Si(-4) is never the lowest charge (a negative U), by at least 0.29 eV: -3 and -5 are equal at 5.67 eV from the valence band's edge.", "In As_Si(-5), As has left its site.", "In HSE06, DD-r²SCAN, HISS and r²SCAN the charge correction of As_Si(-4) is large or fits poorly, so the level is less sure.", "In HSE06, DD-r²SCAN, HISS and r²SCAN the charge correction of As_Si(-5) is large or fits poorly, so the level is less sure.", "In HSE06, DD-r²SCAN, HISS and r²SCAN the carrier changes its orbital on the defect between the minima. The curves keep to one orbital, so barriers beyond that change are less sure."]}, "run_times": ["HSE06 relaxation and search for lower electronic states in our DFT code, 3 runs (168 atoms): 17 to 34 s each on one H200.", "HSE06 in our DFT code: both charges' relaxations, the points of both curves, and the searches for lower electronic states (168 atoms): 135 s on one H200.", "HSE06 relaxation of the perfect supercell, and band edges in the primitive cell, in our DFT code (168 atoms): 27 s on one H200.", "HSE06 electron–phonon couplings with the band edges in our DFT code (168 atoms): 89 s on one H200.", "DD-r²SCAN in our DFT code: both charges' relaxations, the points of both curves, and the searches for lower electronic states (168 atoms): 163 s on one H200.", "DD-r²SCAN relaxation of the perfect supercell, and band edges in the primitive cell, in our DFT code (168 atoms): 17 s on one H200.", "HISS in our DFT code: both charges' relaxations, the points of both curves, and the searches for lower electronic states (168 atoms): 197 s on one H200.", "HISS relaxation of the perfect supercell, and band edges in the primitive cell, in our DFT code (168 atoms): 37 s on one H200.", "r²SCAN in our DFT code: both charges' relaxations, the points of both curves, and the searches for lower electronic states (168 atoms): 431 s on 32 vCPUs (Intel Xeon).", "r²SCAN relaxation of the perfect supercell, and band edges in the primitive cell, in our DFT code (168 atoms): 12 s on 32 vCPUs (AMD EPYC)."]}